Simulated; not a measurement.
{"material": "amorphous SiO₂/largely crystalline HfO₂ with an oxide layer of 50% Al and 50% Sn", "family": "dipole layers between amorphous silica and largely crystalline hafnia", "design": {"dopant": "Al", "codopant": "Sn", "share": 50}, "added_cations_1e14_per_cm2": {"Al": 3.63, "Sn": 3.63}, "method": "Learned potentials made this structure. NEP89 quenched the two films, and PET-MAD relaxed them, and then, with every mass set to 25 u, melted the middle of the stack at 5000 K, held it at 3200 K for 4.5 ps, cooled it to 1400 K in 9 ps and then to 100 K, and relaxed it. r²SCAN at 500 eV (PAW, Γ point, dipole correction) then relaxed it for up to 12 steps, towards 0.12 eV/Å. Atoms tagged 0 stayed where the potentials put them, and those tagged 2 moved as one body. The undoped stacks' and crystalline oxides' values were calculated beforehand in the DFT code, with the same PAW files. A threshold shift is the vacuum step of a blank, which is the same stack with a layer of HfO₂, less this stack's.", "check_against_measurements": "This method missed its check: for six elements, differences between mean shifts were 0.32 V off, where 0.25 was allowed and predicting no change gives 0.44. That supports a large change's direction, and not its size. The other quantities are unchecked. Measured with Al alone, in other stacks: +40 mV for each 10¹⁴/cm² (Suarez-Segovia et al., IEEE Electron Device Letters), and +0.12 V for 0.56 nm of its oxide (Zheng et al., IEEE Transactions on Electron Devices, 2022). No measured shift was compared for Sn.", "limits": "There is no silicon channel, gate metal or fixed charge, and the layer was put at the interface by hand. The potentials have no explicit long-range electrostatics. PET-MAD's energies favour large dipoles more than r²SCAN's do, so it probably exaggerates differences between layers. The slab's free faces can set its gap. The melt's height is fixed by an assumed volume for each oxide, which the added thickness mostly repeats.", "note": "This is one small glass. Its step scatters from glass to glass by 0.6 to 1.2 V, depending on the layer, so only the mean of many is a prediction. A state's shares are as the DFT code divides it among the atoms, and another division would give other shares.", "zero_of_the_shifts": "The blank only adds HfO₂ to HfO₂, which should shift nothing, yet its vacuum step lies 0.26 ± 0.05 V from that of the stack with no layer, for an unknown cause. So the zero of these shifts is unsure by about that much, and those from the blank were mostly more negative than the measured ones.", "threshold_shift_of_all_cells_V": {"mean": 0.034, "standard_error": 0.079, "cells": 118, "mean_from_the_stack_with_no_layer": 0.298}, "left_out_of_the_mean_because": "the gap was under 0.2 eV", "r2SCAN": {"vacuum_step_hafnia_less_silica_eV": -0.297, "slab_gap_eV": 0.026, "highest_filled_state_shares": {"Si": 0.0, "O": 0.88, "Hf": 0.05, "Al": 0.0, "Sn": 0.06}, "lowest_empty_state_shares": {"Si": 0.02, "O": 0.56, "Hf": 0.01, "Al": 0.01, "Sn": 0.4}, "threshold_shift_V": -1.303, "largest_force_left_eV_per_angstrom": 0.152, "dopants": {"Al": {"effective_coordination_number": 4.35, "oxygen_bond_angstrom": 1.828, "share_of_its_oxygens_on_Si": 0.19, "share_of_its_oxygens_on_Hf": 0.75}, "Sn": {"effective_coordination_number": 4.58, "oxygen_bond_angstrom": 2.019, "share_of_its_oxygens_on_Si": 0.53, "share_of_its_oxygens_on_Hf": 0.47}}, "Si_O_Si_bridges": 41, "oxygens_on_one_Si": 14, "O_O_bonds": 0}, "structure_from_the_learned_potentials": {"cell_angstrom": [10.5, 10.5, 29.0], "elements": "Si Si Si Si O Si O O O O O O O O Si O Si O O O O Si Si O Si O Si Si O Si O Si O O Si O O Si Si O Si O O O Si O Si O O O O O O O O Si O O O Si O O O O O O Si O O O Si O O O O Hf Hf Hf O O Hf O Hf O Hf O O Hf O O Hf Hf O O Hf Hf O O Hf Hf O O O O Hf O O Hf O Hf O O Hf O O O O O O O Hf O O O O Hf Hf O O O O O Hf Hf O O O O O O O O Hf Hf O O Al Al Al O O O O Sn O Sn O O O O Al Sn O O Sn O", "tags": "1011010101001010100110011001000000101001000111001101111100101101010111101222222221111221111221211111112211122121212122121112112122111222121222221111111111111111111111", "positions_angstrom": [[5.8, 0.95, 14.308], [0.029, 0.477, 6.296], [5.375, 2.905, 12.312], [1.246, 0.969, 9.911], [0.359, 4.674, 5.657], [9.022, 2.324, 11.052], [9.82, 3.483, 7.679], [7.873, 1.205, 11.297], [0.684, 6.24, 7.867], [6.902, 9.28, 11.869], [0.181, 1.954, 5.645], [3.672, 9.9, 7.949], [10.417, 7.32, 10.23], [10.15, 7.222, 5.668], [4.582, 3.935, 9.574], [7.643, 7.976, 5.746], [10.322, 6.067, 9.21], [6.54, 6.491, 7.544], [8.519, 3.264, 5.376], [3.607, 9.255, 10.589], [1.301, 8.71, 11.968], [5.299, 6.483, 8.556], [2.772, 0.63, 7.347], [4.031, 3.441, 13.064], [7.209, 10.316, 10.706], [7.267, 3.893, 7.599], [9.726, 9.904, 8.817], [1.885, 4.778, 10.799], [4.418, 3.445, 8.048], [9.18, 8.419, 6.173], [9.658, 9.838, 5.497], [4.358, 3.107, 6.478], [4.987, 6.878, 5.466], [2.139, 1.494, 8.575], [2.722, 6.257, 16.242], [1.559, 10.446, 6.505], [3.366, 9.584, 13.19], [0.732, 6.16, 6.237], [6.57, 6.749, 5.956], [5.223, 7.986, 9.132], [3.713, 6.039, 6.128], [9.44, 8.628, 7.792], [3.912, 6.239, 7.732], [5.219, 2.963, 10.688], [4.592, 9.463, 9.308], [3.052, 4.191, 9.925], [8.556, 4.02, 8.554], [9.779, 0.637, 7.741], [5.536, 1.337, 12.744], [2.182, 6.336, 11.201], [2.232, 6.563, 5.735], [10.439, 1.819, 10.371], [5.433, 5.327, 9.66], [0.05, 6.376, 12.729], [8.338, 3.268, 9.93], [0.842, 7.21, 11.592], [7.074, 5.351, 5.306], [8.817, 5.601, 8.877], [6.63, 3.763, 12.86], [9.993, 3.36, 6.068], [0.484, 4.796, 9.975], [5.849, 10.447, 9.712], [3.708, 4.437, 5.78], [0.675, 9.978, 9.513], [3.584, 1.677, 6.389], [3.483, 6.613, 17.622], [7.146, 3.866, 5.974], [1.602, 3.816, 12.034], [2.119, 0.69, 11.262], [8.451, 9.854, 9.758], [2.583, 9.701, 11.764], [5.812, 2.971, 5.744], [6.114, 5.752, 17.772], [0.688, 6.661, 23.642], [7.691, 6.66, 23.634], [4.191, 0.042, 22.164], [5.94, 2.706, 23.264], [7.69, 0.044, 22.166], [5.94, 4.177, 21.872], [9.443, 6.705, 21.679], [9.44, 2.706, 23.271], [7.287, 1.505, 14.769], [4.126, 9.585, 18.551], [9.339, 0.514, 17.886], [0.682, 9.704, 18.217], [5.942, 6.704, 21.679], [9.441, 4.177, 21.88], [3.282, 3.068, 14.8], [4.222, 9.524, 16.446], [4.258, 5.552, 20.089], [7.7, 9.51, 18.513], [7.691, 5.292, 22.161], [7.686, 3.854, 23.692], [0.742, 5.946, 19.951], [0.691, 5.294, 22.167], [7.363, 4.108, 17.904], [3.911, 2.861, 19.62], [2.572, 7.498, 15.198], [0.002, 4.103, 16.511], [2.313, 1.793, 19.6], [4.291, 8.064, 19.868], [5.885, 0.241, 18.466], [2.437, 1.457, 21.682], [2.439, 9.43, 21.88], [9.423, 1.708, 19.614], [0.571, 0.213, 20.013], [5.85, 7.354, 15.318], [0.688, 0.044, 22.167], [5.942, 1.454, 21.681], [5.906, 6.834, 19.466], [2.437, 6.708, 21.683], [3.83, 5.089, 15.629], [4.19, 5.292, 22.163], [7.652, 7.885, 19.745], [4.192, 6.659, 23.637], [7.52, 9.919, 16.457], [9.44, 9.428, 21.875], [4.191, 3.851, 23.69], [4.066, 0.358, 20.141], [5.941, 9.426, 21.875], [5.685, 1.92, 19.507], [9.306, 5.172, 17.882], [7.62, 5.411, 19.945], [0.69, 1.411, 23.642], [5.817, 2.946, 17.85], [9.332, 6.55, 19.421], [2.44, 2.706, 23.267], [9.676, 8.327, 18.395], [7.689, 9.102, 23.692], [0.687, 9.104, 23.692], [7.925, 0.203, 20.108], [0.569, 2.814, 19.609], [2.67, 6.675, 19.518], [2.439, 7.956, 23.268], [4.191, 9.101, 23.691], [0.691, 3.854, 23.694], [1.307, 5.606, 16.67], [7.691, 1.411, 23.641], [6.709, 4.535, 15.728], [4.19, 1.409, 23.636], [2.44, 4.178, 21.878], [9.44, 1.457, 21.685], [5.941, 7.954, 23.264], [9.439, 7.955, 23.265], [8.554, 2.86, 16.666], [2.335, 1.154, 14.774], [0.853, 1.171, 15.724], [5.966, 8.949, 16.112], [8.492, 0.982, 16.182], [2.494, 0.431, 18.138], [7.736, 2.776, 19.5], [2.062, 8.467, 18.791], [1.341, 3.812, 14.718], [0.17, 4.426, 13.208], [9.797, 1.195, 15.06], [5.55, 8.188, 13.01], [9.289, 3.112, 12.46], [5.795, 9.832, 14.446], [9.378, 4.56, 14.741], [1.045, 9.892, 16.178], [5.539, 5.794, 16.076], [7.749, 3.442, 14.483], [4.793, 1.824, 15.211], [5.978, 8.377, 17.902], [2.75, 9.531, 15.137], [1.021, 2.473, 16.923]]}, "structure_after_r2SCAN": {"cell_angstrom": [10.5, 10.5, 29.0], "elements": "Si Si Si Si O Si O O O O O O O O Si O Si O O O O Si Si O Si O Si Si O Si O Si O O Si O O Si Si O Si O O O Si O Si O O O O O O O O Si O O O Si O O O O O O Si O O O Si O O O O Hf Hf Hf O O Hf O Hf O Hf O O Hf O O Hf Hf O O Hf Hf O O Hf Hf O O O O Hf O O Hf O Hf O O Hf O O O O O O O Hf O O O O Hf Hf O O O O O Hf Hf O O O O O O O O Hf Hf O O Al Al Al O O O O Sn O Sn O O O O Al Sn O O Sn O", "tags": "1011010101001010100110011001000000101001000111001101111100101101010111101222222221111221111221211111112211122121212122121112112122111222121222221111111111111111111111", "positions_angstrom": [[5.478, 1.492, 14.319], [0.029, 0.477, 6.296], [5.494, 3.218, 12.161], [1.223, 0.993, 9.865], [0.359, 4.674, 5.657], [9.023, 2.335, 11.014], [9.82, 3.483, 7.679], [7.882, 1.199, 11.314], [0.684, 6.24, 7.867], [6.742, 9.361, 11.918], [0.181, 1.954, 5.645], [3.672, 9.9, 7.949], [10.448, 7.355, 10.18], [10.15, 7.222, 5.668], [4.58, 3.954, 9.553], [7.643, 7.976, 5.746], [10.341, 6.049, 9.222], [6.54, 6.491, 7.544], [8.519, 3.264, 5.376], [3.659, 9.288, 10.584], [1.328, 8.805, 11.924], [5.299, 6.483, 8.556], [2.772, 0.63, 7.347], [4.19, 3.99, 12.727], [7.191, 10.353, 10.685], [7.267, 3.893, 7.599], [9.726, 9.904, 8.817], [1.965, 4.863, 10.904], [4.418, 3.445, 8.048], [9.18, 8.419, 6.173], [9.658, 9.838, 5.497], [4.358, 3.107, 6.478], [4.987, 6.878, 5.466], [2.139, 1.494, 8.575], [2.291, 6.727, 15.955], [1.559, 10.446, 6.505], [3.381, 9.778, 13.118], [0.732, 6.16, 6.237], [6.57, 6.749, 5.956], [5.238, 7.998, 9.114], [3.713, 6.039, 6.128], [9.44, 8.628, 7.792], [3.912, 6.239, 7.732], [5.391, 3.0, 10.554], [4.614, 9.469, 9.268], [3.06, 4.126, 10.037], [8.556, 4.02, 8.554], [9.779, 0.637, 7.741], [5.431, 1.678, 12.715], [2.24, 6.451, 11.174], [2.232, 6.563, 5.735], [10.419, 1.824, 10.307], [5.389, 5.365, 9.684], [0.062, 6.514, 12.683], [8.297, 3.235, 9.896], [0.871, 7.303, 11.538], [7.074, 5.351, 5.306], [8.817, 5.601, 8.877], [6.799, 3.97, 12.735], [9.993, 3.36, 6.068], [0.533, 4.835, 10.101], [5.866, 10.464, 9.678], [3.708, 4.437, 5.78], [0.68, 9.984, 9.508], [3.584, 1.677, 6.389], [3.055, 6.952, 17.355], [7.146, 3.866, 5.974], [1.712, 4.107, 12.329], [2.132, 0.774, 11.203], [8.459, 9.816, 9.807], [2.585, 9.791, 11.673], [5.812, 2.971, 5.744], [5.684, 6.325, 17.607], [0.314, 7.233, 23.476], [7.318, 7.233, 23.469], [3.818, 0.614, 21.999], [5.567, 3.279, 23.099], [7.317, 0.616, 22.0], [5.567, 4.749, 21.707], [9.069, 7.278, 21.514], [9.066, 3.278, 23.106], [6.873, 2.009, 14.945], [3.739, 10.176, 18.411], [8.945, 1.052, 17.771], [0.34, 10.307, 18.036], [5.568, 7.277, 21.514], [9.068, 4.749, 21.715], [2.965, 3.584, 14.223], [3.875, 10.02, 16.302], [3.888, 6.12, 19.887], [7.381, 10.036, 18.425], [7.318, 5.864, 21.996], [7.313, 4.426, 23.527], [0.388, 6.55, 19.747], [0.317, 5.866, 22.002], [6.999, 4.751, 17.873], [3.572, 3.389, 19.436], [2.194, 8.047, 14.999], [-0.382, 4.545, 16.516], [1.901, 2.404, 19.428], [3.887, 8.625, 19.68], [5.536, 0.802, 18.186], [2.064, 2.03, 21.517], [2.066, 10.002, 21.715], [9.068, 2.302, 19.494], [0.222, 0.822, 19.82], [5.419, 7.903, 15.084], [0.315, 0.616, 22.002], [5.569, 2.026, 21.516], [5.529, 7.394, 19.356], [2.063, 7.28, 21.518], [3.402, 5.594, 15.233], [3.817, 5.865, 21.998], [7.289, 8.456, 19.653], [3.819, 7.231, 23.472], [7.276, 10.302, 16.339], [9.066, 10.001, 21.71], [3.818, 4.424, 23.525], [3.767, 0.945, 19.963], [5.568, 9.998, 21.71], [5.359, 2.412, 19.357], [8.964, 5.73, 17.769], [7.226, 5.982, 19.74], [0.316, 1.984, 23.477], [5.452, 3.556, 17.733], [8.984, 7.15, 19.308], [2.067, 3.278, 23.102], [9.342, 8.908, 18.308], [7.316, 9.675, 23.527], [0.314, 9.676, 23.528], [7.487, 0.82, 19.937], [0.178, 3.456, 19.523], [2.302, 7.247, 19.338], [2.066, 8.528, 23.103], [3.818, 9.673, 23.526], [0.317, 4.426, 23.529], [0.868, 6.052, 16.22], [7.317, 1.983, 23.476], [6.314, 5.152, 15.55], [3.816, 1.982, 23.471], [2.067, 4.751, 21.713], [9.066, 2.029, 21.52], [5.567, 8.527, 23.099], [9.066, 8.527, 23.1], [8.176, 3.449, 16.602], [2.017, 1.517, 14.437], [0.562, 1.878, 15.465], [5.644, 9.501, 16.111], [8.194, 1.409, 16.119], [2.157, 0.98, 18.005], [7.375, 3.363, 19.368], [1.725, 8.987, 18.442], [0.952, 3.822, 14.722], [-0.077, 4.596, 13.17], [9.418, 1.82, 14.957], [5.312, 8.836, 13.203], [9.385, 3.172, 12.322], [5.55, 10.378, 14.472], [9.118, 4.985, 14.624], [0.655, 10.536, 16.003], [5.035, 6.26, 15.952], [7.46, 3.908, 14.619], [4.352, 2.405, 15.0], [5.631, 8.888, 17.784], [2.357, 10.05, 15.06], [0.577, 2.871, 16.979]]}, "run_times": ["melt and quench of 2 cells with the learned potential PET-MAD, 64 runs (166 atoms): 2,218 to 4,771 s each on 4 vCPUs (AMD EPYC, Intel Xeon).", "r²SCAN relaxation, 128 runs (166 atoms): 93 to 1,556 s each on 16 vCPUs (AMD EPYC, Intel Xeon).", "HSE06 single point, 4 runs (166 atoms): 420 to 564 s each on 16 vCPUs (AMD EPYC)."]}